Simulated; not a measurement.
{"series": "The resistivity of foreign atoms on the Ni site of Ni", "what_changes": "the foreign element", "about": "These values are gathered from the members' own records, and the series may have further members that aren't given here. A pair of members is compared in the methods that have both. The methods disagree on it if two put it in opposite orders, each by more than any stated margin, and it's otherwise too close to tell if one is within that margin. Signs are counted likewise. A percentage is null where the mean size is within the margin. Agreement between methods doesn't show that they're right.", "quantities": [{"quantity": "the added resistivity in the dilute limit, in µΩ·cm per at.%, as a mean over directions", "methods_and_checks": ["The cold residual resistivity of a lone relaxed defect, by plane-wave PAW DFT, with no spin–orbit coupling. This method passed its lab check on elemental metals. The main method differed from the measured residual resistivities of 67 solutes and vacancies, in 12 elemental metals, by 30% on average, where our limit for passing is 35%. The 6 vacancies were off by a factor of 1.6 on average (5 too high), and the 12 solutes in cobalt by a factor of 1.6 on average (11 too low). The worst was a magnetic solute, too low by a factor of 4.9 in r²SCAN, but within a quarter in three other functionals. The main method differed from 6 less certain values, among them Ru's only two, by a factor of 2.3 on average. We found no measurement for Rh, Ir or a compound."], "members": [{"member": "H bound to a vacancy on the Ni site"}, {"member": "B"}, {"member": "C bound to a vacancy on the Ni site"}, {"member": "N bound to a vacancy on the Ni site"}, {"member": "O bound to a vacancy on the Ni site"}, {"member": "F"}, {"member": "Mg"}, {"member": "Al"}, {"member": "Si"}, {"member": "P"}, {"member": "S"}, {"member": "Cl"}, {"member": "Ar"}, {"member": "Ti"}, {"member": "V"}, {"member": "Cr"}, {"member": "Mn"}, {"member": "Fe"}, {"member": "Co"}, {"member": "Cu"}, {"member": "Zn"}, {"member": "Ga"}, {"member": "Ge"}, {"member": "Zr"}, {"member": "Nb"}, {"member": "Mo"}, {"member": "Ru"}, {"member": "Rh"}, {"member": "Pd"}, {"member": "Ag"}, {"member": "In"}, {"member": "Sn"}, {"member": "Sb"}, {"member": "Hf"}, {"member": "Ta"}, {"member": "W"}, {"member": "Re"}, {"member": "Ir"}, {"member": "Pt"}]}]}